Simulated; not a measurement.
{"series": "The hops that limit the travel of guests between the sites in crystalline InGaZnO4 with Ga and Zn ordered, at the charge +3", "what_changes": "the guest", "about": "These values are gathered from the members' own records, and the series may have further members that aren't given here. A pair of members is compared in the methods that have both. The methods disagree on it if two put it in opposite orders, each by more than any stated margin, and it's otherwise too close to tell if one is within that margin. Signs are counted likewise. A percentage is null where the mean size is within the margin. Agreement between methods doesn't show that they're right.", "quantities": [{"quantity": "the migration volume, in Å³", "methods_and_checks": ["Plane-wave PAW DFT, from supercells' stresses, with each method on its own lattice. This kind missed its check against measurements. The main methods missed five measured migration volumes, all small, by 93% of their mean size on average. Only one was in a host with a gap, germanium, where r²SCAN has the right sign but over twice the size. No saddle's anisotropy was checked. A migration volume can depend on the supercell's size, mostly in oxides and Ge. In r²SCAN a larger supercell changed 13 of 77 migration volumes by over 10% and 0.5 Å³, with a median of 19% among those. Ten of them were among the 32 in oxides, and two among the five in Ge."], "members": [{"member": "an interstitial As", "PBEsol": 0.0}, {"member": "an interstitial B"}, {"member": "an interstitial Cr"}, {"member": "an interstitial Fe", "note": "In its lowest form the added Fe has taken a site of Zn, and the lattice nearby has made room for the Zn that it ousted."}, {"member": "an interstitial N", "note": "The atom that moves most is O."}]}]}